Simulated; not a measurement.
{"formula": "C10H18N2O7", "space_group": "Pc", "property": "relaxed structure and formation energy", "method": {"name": "r²SCAN+rVV10", "program": "dft", "known_error": "On molecular and organic crystals with hydrogen in our tests, none with a Hubbard U, it put 14 formation energies 0.1 eV per atom below their measured enthalpies, and made volumes 5% too small, on average. Its competing phases and elements may have used one too. Put on one zero, their energies agreed within 0.13 meV per atom in nine of ten, but about one magnetic run in fifty ended in another state."}, "notes": ["The hull is built from a list of measured and predicted phases of these elements, in the same method. Most of those were relaxed by a learned potential and then loosely by DFT, which in a few left the potential's cell as it was.", "The formation energy leaves out zero-point energy, which matters with so much hydrogen, and in our tests those of compounds rich in N–H bonds lay 0.06 to 0.19 eV per atom below their measured enthalpies.", "An organic compound can lie far above the hull and still keep, since its bonds change only over high barriers.", "The groups are judged by their atoms' distances, and leave out bonds to metals.", "A label such as C1 counts that element's sites, in the structure's order.", "The formation energy is relative to graphite, H₂ molecules, O₂ molecules and N₂ molecules.", "Our list of phases has no other structure of this formula, so none was compared.", "The gap in r²SCAN+rVV10 is typically 20 to 30% too narrow, by our tests."], "values": {"formation_energy_eV_per_atom": -0.503, "energy_above_hull_meV_per_atom": 168, "cohesive_energy_eV_per_atom": 4.52, "band_gap_eV": 5.32, "gap_is_direct": false, "least_direct_gap_eV": 5.35, "density_g_per_cm3": 1.65, "volume_Å3_per_atom": 7.58, "magnetic_order": "none", "covalent_groups_of_non_metals_per_formula_unit": {"C10H18N2O7": 1}, "dimensions_of_bonding": 1, "is_polar": true, "nearest_neighbours_Å": {"H–O": 0.98, "H–N": 1.04, "C–H": 1.09, "C–O": 1.22}, "neighbours": {"C1, C4, C6, C7, C8 and C9": "2 H at 1.09 Å (108 to 109° apart), 1 C at 1.50 to 1.53 Å and 1 N at 1.49 to 1.51 Å (C–C–N 110 to 117°)", "C2": "2 H at 1.09 and 1.10 Å (107° apart), 1 O at 1.42 Å and 1 C at 1.50 Å (O–C–C 108°)", "C3, C5 and C10": "2 O at 1.22 to 1.30 Å (123 to 126° apart) and 1 C at 1.52 to 1.53 Å", "H1, H2, H4, H5, H6, H7, H8, H10, H11, H12, H13, H14, H16 and H17": "1 C at 1.09 to 1.10 Å", "H3": "1 O at 0.98 Å, facing 1 O at 1.73 Å (O–H···O 157°)", "H9": "1 N at 1.05 Å, facing 1 O at 1.75 Å (N–H···O 145°)", "H15": "1 N at 1.04 Å, facing 1 O at 1.85 Å (N–H···O 151°)", "H18": "2 O at 1.07 and 1.41 Å (171° apart)", "O1 and O2": "1 H at 0.98 to 1.07 Å and 1 C at 1.30 to 1.42 Å", "O3, O4, O5 and O6": "1 C at 1.22 to 1.25 Å", "O7": "1 C at 1.27 Å and 1 H at 1.41 Å", "N1 and N2": "1 H at 1.04 to 1.05 Å and 3 C at 1.49 to 1.51 Å"}, "lowest_mixture_of_other_formulas": [{"formula": "H2O", "space_group": "R-3", "share_of_atoms": 0.324, "formation_energy_eV_per_atom": -1.067, "structure_is_from": "the Materials Project"}, {"formula": "C", "share_of_atoms": 0.257}, {"formula": "(NH4)2CO3·H2O", "space_group": "Pnma", "share_of_atoms": 0.23, "formation_energy_eV_per_atom": -0.855, "structure_is_from": "OQMD"}, {"formula": "NH3·H2O", "space_group": "Pbca", "share_of_atoms": 0.189, "formation_energy_eV_per_atom": -0.675}], "energy_above_that_mixture_meV_per_atom": 168}, "structure": {"cell": {"a": 7.043, "b": 8.059, "c": 10.266, "beta": 105.71}, "sites": [["C", "2a", 0, 0.0201, 0], ["C", "2a", 0.0964, 0.1317, 0.9198], ["C", "2a", 0.2493, 0.4444, 0.1336], ["C", "2a", 0.2821, 0.3743, 0.2753], ["C", "2a", 0.4901, 0.0973, 0.7612], ["C", "2a", 0.516, 0.2171, 0.4533], ["C", "2a", 0.6304, 0.4606, 0.3422], ["C", "2a", 0.6625, 0.1207, 0.8877], ["C", "2a", 0.7229, 0.152, 0.509], ["C", "2a", 0.7851, 0.4278, 0.2666], ["H", "2a", 0.0358, 0.2576, 0.91], ["H", "2a", 0.0817, 0.0963, 0.5235], ["H", "2a", 0.1575, 0.1217, 0.748], ["H", "2a", 0.1841, 0.268, 0.2721], ["H", "2a", 0.252, 0.1407, 0.9763], ["H", "2a", 0.2522, 0.4659, 0.3457], ["H", "2a", 0.4065, 0.1181, 0.4301], ["H", "2a", 0.4816, 0.2972, 0.5295], ["H", "2a", 0.5169, 0.2351, 0.2554], ["H", "2a", 0.5453, 0.4292, 0.8023], ["H", "2a", 0.6121, 0.1566, 0.9754], ["H", "2a", 0.7008, 0.4813, 0.4495], ["H", "2a", 0.7321, 0.0913, 0.6051], ["H", "2a", 0.7519, 0.2214, 0.8648], ["H", "2a", 0.7993, 0.0892, 0.3356], ["H", "2a", 0.8312, 0.2516, 0.5279], ["H", "2a", 0.9914, 0.0786, 0.0939], ["H", "2a", 0.9904, 0.4761, 0.6514], ["O", "2a", 0.0713, 0.0588, 0.7908], ["O", "2a", 0.0776, 0.4871, 0.5817], ["O", "2a", 0.3748, 0.4311, 0.0723], ["O", "2a", 0.3717, 0.2167, 0.7345], ["O", "2a", 0.4829, 0.0324, 0.1924], ["O", "2a", 0.8283, 0.2822, 0.2457], ["O", "2a", 0.8592, 0.4421, 0.7308], ["N", "2a", 0.4903, 0.3178, 0.3271], ["N", "2a", 0.7927, 0.0273, 0.4235]], "relaxed_in": "r²SCAN+rVV10", "before_relaxation": {"source": "a measured one from the Crystallography Open Database", "space_group": "Pc", "cell": {"a": 7.076, "b": 8.218, "c": 10.353, "beta": 105.2}, "sites": [["C", "2a", 0, 0.0139, 0], ["C", "2a", 0.0969, 0.1247, 0.9237], ["C", "2a", 0.2622, 0.4464, 0.1314], ["C", "2a", 0.2979, 0.3802, 0.2718], ["C", "2a", 0.506, 0.0863, 0.7605], ["C", "2a", 0.5291, 0.2295, 0.4467], ["C", "2a", 0.6423, 0.4658, 0.3341], ["C", "2a", 0.664, 0.1065, 0.8908], ["C", "2a", 0.7319, 0.1649, 0.5028], ["C", "2a", 0.7985, 0.4304, 0.2625], ["H", "2a", 0.0351, 0.233, 0.9149], ["H", "2a", 0.0881, 0.083, 0.5239], ["H", "2a", 0.1651, 0.112, 0.7599], ["H", "2a", 0.2161, 0.283, 0.2679], ["H", "2a", 0.2321, 0.139, 0.9709], ["H", "2a", 0.2831, 0.463, 0.3289], ["H", "2a", 0.4311, 0.144, 0.4299], ["H", "2a", 0.4961, 0.298, 0.5109], ["H", "2a", 0.5301, 0.26, 0.2579], ["H", "2a", 0.5641, 0.437, 0.7949], ["H", "2a", 0.6041, 0.124, 0.9609], ["H", "2a", 0.7101, 0.489, 0.4259], ["H", "2a", 0.7401, 0.12, 0.5869], ["H", "2a", 0.7451, 0.191, 0.8819], ["H", "2a", 0.8141, 0.082, 0.3539], ["H", "2a", 0.8361, 0.249, 0.5189], ["H", "2a", 0.9861, 0.069, 0.0869], ["H", "2a", 0.9971, 0.474, 0.6619], ["O", "2a", 0.087, 0.0526, 0.7997], ["O", "2a", 0.0936, 0.4875, 0.5828], ["O", "2a", 0.3833, 0.4309, 0.0694], ["O", "2a", 0.3891, 0.2012, 0.7327], ["O", "2a", 0.5083, 0.0378, 0.1932], ["O", "2a", 0.8412, 0.2891, 0.2456], ["O", "2a", 0.8731, 0.4442, 0.7268], ["N", "2a", 0.5044, 0.3261, 0.321], ["N", "2a", 0.7982, 0.0355, 0.4226]]}}, "measured": ["Measured at 293 K: a = 7.076 Å, b = 8.218 Å, c = 10.353 Å and β = 105.20° (Kettmann et al., Acta Crystallographica C, 1993; COD 2001630). The relaxed volume is 3.5% smaller. In the measured cell, the relaxed fractional coordinates put every atom but H within 0.16 Å of its measured place, and every H within 0.37 Å. A measured place of H is often rough, above all where it was found with X-rays, which hardly see H and put it too near the atom that it is bonded to."], "notes_on_the_results": {"notes": ["DFT reaches this structure both by itself and after a learned potential has taken the relaxation's first steps. No distortion of lower symmetry was looked for, except any that an order of spins or orbitals brings, so the crystal may be unstable against one.", "The strongest bonds, judged by their lengths, form chains, and the shortest contact between those is H–O at 2.11 Å. Between atoms other than H it is C–O at 2.96 Å.", "No moments survive from a start with parallel spins.", "The band gap is indirect, from a point near k = (0.2, 0.5, −0.43) to the zone-boundary point k = (0.5, 0, 0). The least direct gap lies at the zone-boundary point k = (0, 0.5, 0). Here k is in the reciprocal axes of the conventional cell."]}, "run_times": {"relaxation_and_ground_state": ["The learned potential PET-MAD, first guess at the structure, which DFT may not use (74 atoms): 73 s on 4 vCPUs (AMD EPYC).", "r²SCAN+rVV10 single point, 2 runs (74 atoms, 24 k-points, spin-polarised): 33 s each on 16 vCPUs (AMD EPYC).", "r²SCAN+rVV10 relaxation, 3 runs (74 atoms): from 34 s (72 k-points, 2 steps) to 52 s (24 k-points, 11 steps) on 16 vCPUs (AMD EPYC), summing to 2.0 min.", "r²SCAN+rVV10 single point with band energies, 2 runs (74 atoms, 24 k-points): 34 s (bands at 45 k-points) and 46 s (bands at 70 k-points) on 16 vCPUs (AMD EPYC).", "Together these used 76 vCPU-minutes."]}}